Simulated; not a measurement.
{"material": "amorphous W₆₄Y₃₆", "family": "amorphous metals", "design": {"base": "W", "second": "Y", "second_percent": 36, "third": null, "third_percent": 0, "fourth": null, "fourth_percent": 0}, "nominal_atomic_percent": {"W": 64.0, "Y": 36.0}, "method": "The learned potential PET-MAD-S 1.6 cooled 6 melts of about 100 atoms (starting temperature 2500 to 2900 K) at 20 to 22 K/ps, with its pressure corrected to DFT's, to 45% of their starting temperature, and then to 300 K in a few ps. r²SCAN then relaxed each glass's atoms and volume at 0 K. So fast a quench leaves more disorder than a real glass has, and the composition may really crystallise or unmix. VASP then calculated the cells in r²SCAN at one k-point, without spin. A cell counts as relaxed if no force is over 0.15 eV/Å. For the moduli, our DFT code relaxed the atoms of each cell further, to a tolerance of 0.01 eV/Å, in r²SCAN at one k-point, at VASP's volume and with spin treated as in VASP. In the cells that gave moduli, atoms moved by up to 0.26 Å, so some of the moduli are of a slightly different structure from the other values'. Our DFT code then relaxed the atoms again under each of six strains, at ±1%. A cell gives no moduli if an atom then moves by over 0.15 Å. The cells that stay elastic may be stiffer than the others. A standard error from two or three cells can be far too small. One k-point is coarse for a metal, so a finer mesh could move the moduli either way. The moduli are Voigt's averages, an upper bound. Neighbours are counted within the mean of their solid-angle shells, and their means are over the atoms. The mean bond length averages each kind of bond's median. The formation energy is from the elements' crystals and molecules, whose runs had their own cutoff and k-meshes, with no correction.", "check_against_measurements": {"summary": "Against measurements on amorphous metals, this method's mean error, and its root-mean-square error in a change, were: density 3% high and 9% (31 cases); Young's modulus 9% low and 17% (58 cases, and 2 with no value). Over amorphous materials of all sorts, they were 1% high and 2% for 50 bond lengths, and 1% high and 13% for 53 coordination numbers. No formation energy or thermal conductivity was compared. Magnetisations were compared almost only for alloys rich in Fe, Co and Ni. The spins start parallel, so a dilute alloy can keep a moment here and really be no ferromagnet, as Co₄₅Y₅₅ did, with 0.12 T. Moduli for which DFT relaxed the atoms under strain, as here, weren't compared with measurements. In those that were, a learned potential proposed how the atoms shift, which relaxes them less fully, and so gives stiffer values. So this record's method is probably further below measured moduli, on average, than that comparison shows.", "properties": {"density": {"bar": "missed, with an error in a change of 9%, against a bar of 5.5% and 80% for predicting no change", "least_change_taken_as_resolved": "10%"}, "Young's modulus": {"bar": "unchecked", "least_change_taken_as_resolved": "22%"}}}, "caution": "Some of these results are doubtful; see the notes after them.", "density_g_per_cm3": {"mean": 11.426, "standard_error": 0.035, "cells": 6}, "youngs_modulus_gpa": {"mean": 73.856, "standard_error": 7.101, "cells": 3}, "mean_coordination": {"mean": 12.44, "standard_error": 0.052, "cells": 6}, "mean_bond_length_angstrom": {"mean": 3.123, "standard_error": 0.004, "cells": 6}, "formation_energy_ev_per_atom": {"mean": 0.421, "standard_error": 0.005, "cells": 6}, "reuss_lower_bound_on_youngs_modulus_gpa": 67.121, "neighbours": {"W": {"W": {"number": 8.188, "median_distance_angstrom": 2.816}, "Y": {"number": 3.831, "median_distance_angstrom": 3.255}}, "Y": {"W": {"number": 6.81, "median_distance_angstrom": 3.255}, "Y": {"number": 6.38, "median_distance_angstrom": 3.543}}}, "notes_on_the_results": {"known_limit": "A later test found that the cells of amorphous W₆₄Y₃₆ have partly unmixed. On average, W is 78% of the atoms in a cell's richer half and 45% in the other, where a random mix would give about 72% and 56%. The means over the cells may therefore depend on their size, and needn't be a uniform film's.", "remarks": ["Cell 3 gave no elastic constants. An atom moved by over 0.15 Å under a strain of 1%, which doesn't count as elastic.", "Cell 5 gave no elastic constants. An atom moved by over 0.15 Å under a strain of 1%, which doesn't count as elastic.", "Cell 6 gave no elastic constants. An atom moved by over 0.15 Å under a strain of 1%, which doesn't count as elastic."]}, "run_times": ["tight r²SCAN relaxation in our DFT code, 6 runs (100 atoms): 43 to 127 s each on 16 vCPUs (AMD EPYC, Intel Xeon).", "r²SCAN relaxations in our DFT code at a strain of each sign, 25 runs (100 atoms): 59 to 252 s each on 16 vCPUs (AMD EPYC, Intel Xeon)."]}